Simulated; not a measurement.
{"material": "amorphous TiO₂", "defect": "Au in place of Ti", "method": "These results are calculated by density functional theory, in the hybrid HSE06 unless a key names another functional. The film is modelled by 6 periodic cells, with no surface, which were chosen from 8 for a low energy and a wide gap. First the learned potential PET-MAD-S 1.6 quenched them from the melt at about 50 K/ps, with springs to keep hot anions from pairing. r²SCAN then aged each by keeping whichever of over 100 local disturbances lowered it, and r²SCAN+rVV10 relaxed it to zero stress. Plain r²SCAN then relaxed its atoms once more. Each site is a random Ti atom of a cell. The film only relaxes about the defect, and isn't melted or annealed with it, so an impurity that was there during growth may be bonded otherwise. Our plane-wave PAW DFT code relaxed each charge at fixed volume and spin, first in r²SCAN (500 eV) from distorted starts and from the neighbouring charges' structures, and then in HSE06 (450 eV) from the best of those, at Γ. Spin–orbit coupling and zero-point motion are left out. Charged cells have Kumagai and Oba's correction, and vertical levels that of Gake et al., both in our own code, with the film's dielectric constants from perturbation theory in r²SCAN, at Γ in one to three of its cells.", "known_error": "In our tests, mostly on vacancies, H and main-group guests in oxides and nitrides, a site's thermodynamic level in HSE06 moved by 0.05 eV in VASP at the same structures (root mean square), by 0.2 in a cell four times as large, and by 0.2 with 60% more starts, which moved a mean of six sites by 0.1. Most hardly moved, and a few by 1 eV or more. Those starts moved HSE06's vertical levels by 0.4 eV, and formation energies in both HSE06 and r²SCAN by 0.2, apart from two sites in Si₃N₄. Where we compared them, HSE06's gaps of such cells lay from about 1.5 eV under measured ones (SiO₂ and AlN) to about 1 over (Nb₂O₅), so whether a level near an edge is in a real film's gap isn't settled.", "check_against_measurements": "In HSE06, eleven vertical levels in amorphous oxides were 0.9 eV from measured absorption, photoemission and detrapping energies (root mean square), which misses our bar of 0.6, though an absorption also has the attraction that these leave out. The error in a change was 1.2 eV, against 2.1 for predicting none. HSE06's thermodynamic levels in two silicate glasses failed against redox potentials in melts: under 80% of pairs were in order, and changes were worse than predicting none. A melt compensates each charge and these cells don't, and the errors follow the defect's charge, by about 1 eV for each unit.", "definitions": "A level is the Fermi level at which two relaxed charges are equal in energy, whatever barrier lies between them. A vertical level keeps the atoms of its first charge, and has no attraction between electron and hole. Each method's edges are its own highest filled and lowest empty levels of the same cell with nothing added. They can be tail states, and they and the film's own traps can lie on the miscoordinated atoms that a fast quench leaves. U is the level at which a charge gains an electron less that at which it loses one. It is given only at sites where every carrier is on or beside the defect, and the spin on the Au changes in both steps with no bond between anions made or broken, so its mean needn't be the difference of the mean levels. A carrier counts as spread if under about half of it lies in a sphere of 15 atoms' volume. So small a cell can't hold a shallow, hydrogen-like state. A state with no unpaired electron is spin-restricted. Each method has its own state of each charge, which is the lowest that it found, except that one with a spread carrier has to be 0.7 eV lower to count, and one with a carrier trapped elsewhere 0.5 eV. Charges that weren't tried can be lower, as the film itself can trap further carriers. A bond is any contact within 0.45 Å of the covalent radii's sum that no third atom bridges at over 80°. Formation energies have the Fermi level at the method's own valence edge, and exchange atoms with fcc Au and ω-Ti. They leave out what the glass itself gained, where undoing the defect shows a gain. If the Au held all the change, its formal valence would be the charge plus 4. An atom's spin or share is that in its Voronoi cell.", "charges_tried": ["0", "−1", "−2", "−3"], "site": "2 of 6", "place_angstrom": [6.54, 6.63, 0.21], "bonds_of_the_Ti_that_was_there_in_r2scan": "O at 1.79, O at 1.89, O at 1.93, O at 1.98, O at 2.21, O at 2.27 Å", "the_host_cells_atoms_by_number_of_bonds_in_r2scan": {"O": {"2": 16, "3": 46, "4": 10}, "Ti": {"5": 8, "6": 26, "7": 2}}, "structure_before_relaxing_made_from_the_r2scan_host": {"lattice_angstrom": [[10.793, -0.065, -0.27], [-0.067, 10.968, -0.284], [-0.276, -0.288, 10.715]], "positions_angstrom": {"O1": [7.68, 6.9, 1.8], "O2": [7.91, 8.21, 5.47], "O3": [10.62, 1.47, -0.19], "O4": [2.48, 8.18, 9.56], "O5": [7.06, 0.1, 5.81], "O6": [9.34, 9.24, 10.44], "O7": [0.48, 2.34, 2.52], "O8": [8.64, 2.74, 4.87], "O9": [9.69, 10.28, 5.7], "O10": [10.11, 0.92, 4.14], "O11": [2.57, 9.88, 7.36], "O12": [8.84, 8.46, 7.78], "O13": [8.07, 4.98, 10.7], "O14": [4.33, 8.24, 6.93], "O15": [4.32, 9.82, 9.29], "O16": [4.97, 2.05, 4.67], "O17": [9.86, 8.01, 3.84], "O18": [8.25, 10.81, 8.24], "O19": [2.88, 0.3, 4.16], "O20": [3.62, 3.24, 7.32], "O21": [2.43, 6.11, 8.13], "O22": [8.29, 9.58, 2.93], "O23": [10.29, 6.23, 5.7], "O24": [3.7, 8.66, 4.06], "O25": [3.19, 6.56, 1.28], "O26": [7.42, 1.4, 3.32], "O27": [0.3, 3.58, 5.52], "O28": [8.16, 3.48, 1.76], "O29": [2.38, 2.29, 10.95], "O30": [8.43, 4.74, 6.47], "O31": [6.6, 2.62, 6.76], "O32": [1.12, 6.57, 0.01], "O33": [5.7, 4.17, 8.3], "O34": [7.05, 7.51, 9.61], "O35": [1.03, 5.68, 3.93], "O36": [1.36, 1.11, 6.26], "O37": [6.39, 9.19, 7.71], "O38": [5.96, 7.65, 3.84], "O39": [5.81, 10.2, 2.46], "O40": [5.01, 2.38, 9.98], "O41": [9.69, 2.17, 7.36], "O42": [9.18, 0.67, 1.75], "O43": [7.97, 2.4, 9.58], "O44": [7.0, 10.34, -0.1], "O45": [4.77, 6.48, 9.31], "O46": [5.75, 0.61, 8.55], "O47": [2.72, 3.16, 4.46], "O48": [0.59, 8.34, 7.14], "O49": [8.39, 5.83, 3.86], "O50": [1.73, 4.38, 1.92], "O51": [5.93, 4.85, 0.42], "O52": [4.22, 0.58, 0.74], "O53": [0.42, 10.17, 2.49], "O54": [2.4, 7.18, 5.72], "O55": [1.58, -0.3, 0.36], "O56": [0.13, 0.1, 8.54], "O57": [4.55, 3.57, 2.22], "O58": [5.46, 7.79, 1.02], "O59": [10.3, 5.99, 1.4], "O60": [1.02, 9.45, 4.84], "O61": [9.71, 6.04, 8.53], "O62": [3.93, 5.65, 4.1], "O63": [3.25, 9.34, 1.69], "O64": [4.84, 5.87, 6.65], "O65": [3.21, 4.57, 9.9], "O66": [4.19, 0.79, 6.79], "O67": [9.92, 4.03, 3.16], "O68": [1.45, 7.81, 3.03], "O69": [10.62, 3.69, 10.07], "O70": [6.11, 4.32, 4.86], "O71": [7.11, 6.44, 7.26], "O72": [6.73, 1.64, 0.95], "Ti73": [6.8, 1.71, 5.08], "Ti74": [9.37, 1.26, 8.88], "Ti75": [3.12, 1.49, 5.43], "Ti76": [2.88, 6.72, -0.52], "Ti77": [1.0, 2.9, 0.78], "Ti78": [0.69, 7.38, 4.84], "Ti79": [9.46, 4.66, 4.98], "Ti80": [4.55, 10.14, 7.52], "Ti81": [5.34, 11.38, 10.14], "Ti82": [0.75, 10.3, 6.89], "Ti83": [3.88, 4.9, 8.06], "Ti84": [4.17, 7.09, 5.09], "Ti85": [10.0, 9.93, 3.7], "Ti86": [7.85, 7.73, 3.62], "Ti87": [5.73, 7.37, 8.01], "Ti88": [4.15, 3.65, 0.41], "Ti89": [9.19, 2.19, 3.0], "Ti90": [4.51, 3.84, 3.96], "Ti91": [1.5, 6.31, 1.97], "Ti92": [8.02, 9.75, 6.44], "Ti93": [6.54, 4.63, 6.6], "Ti94": [3.15, 10.07, -0.01], "Ti95": [9.02, 6.75, 7.08], "Ti96": [10.62, 10.78, 0.53], "Ti97": [1.13, 3.84, 3.64], "Ti98": [7.22, 3.37, 0.14], "Ti99": [9.9, 5.3, 10.18], "Ti100": [4.94, 8.68, 2.54], "Ti101": [7.38, 0.04, 2.01], "Ti102": [5.18, 2.3, 7.91], "Ti103": [2.29, 7.95, 7.55], "Ti104": [10.45, 1.89, 5.76], "Ti105": [2.18, 9.62, 3.31], "Ti106": [7.88, 9.18, 9.34], "Ti107": [8.73, 5.3, 2.02], "Au108": [6.54, 6.63, 0.21]}}, "gap_in_hse06_ev": 4.27, "gap_in_r2scan_ev": 3.01, "levels": [{"charges": "0/−1", "above_valence_edge_in_hse06_ev": 0.98, "below_conduction_edge_in_hse06_ev": 3.29, "above_valence_edge_in_r2scan_ev": 0.57}, {"charges": "−1/−2", "above_valence_edge_in_hse06_ev": 2.62, "below_conduction_edge_in_hse06_ev": 1.65, "above_valence_edge_in_r2scan_ev": 1.95}, {"charges": "−2/−3", "above_valence_edge_in_hse06_ev": 2.89, "below_conduction_edge_in_hse06_ev": 1.38, "above_valence_edge_in_r2scan_ev": 2.1}], "vertical_levels": [{"from_charge": "0", "to_charge": "−1", "above_valence_edge_in_hse06_ev": 2.66, "below_conduction_edge_in_hse06_ev": 1.62}, {"from_charge": "−1", "to_charge": "−2", "above_valence_edge_in_hse06_ev": 3.81, "below_conduction_edge_in_hse06_ev": 0.46}, {"from_charge": "−2", "to_charge": "−1", "above_valence_edge_in_hse06_ev": 1.47, "below_conduction_edge_in_hse06_ev": 2.8}, {"from_charge": "−2", "to_charge": "−3", "above_valence_edge_in_hse06_ev": 3.94, "below_conduction_edge_in_hse06_ev": 0.33}, {"from_charge": "−3", "to_charge": "−2", "above_valence_edge_in_hse06_ev": 1.51, "below_conduction_edge_in_hse06_ev": 2.76}], "u_by_charge_in_hse06_ev": {"−1": 1.64, "−2": 0.27}, "states_in_hse06": [{"charge": "0", "unpaired_electrons": 1, "carriers": "on or beside the defect", "lowest_of_the_charges_tried_at_fermi_levels": "below 0.98 eV", "formation_energy_in_r2scan_ev": 11.29, "bonds_of_the_added_Au": "O at 1.97, O at 1.99, O at 1.99, O at 2.01, O at 2.19 Å", "atoms_with_most_spin": [{"atom": "O1", "spin": 0.51, "from_the_added_atom_angstrom": 2.2, "bonds": "Ti at 1.96, Ti at 2.03, Au at 2.19 Å"}, {"atom": "Au108", "spin": 0.3}], "other_minima": [{"uncorrected_energy_over_this_in_hse06_ev": -0.15, "unpaired_electrons": 1, "carriers": "some trapped elsewhere in the film"}, {"uncorrected_energy_over_this_in_hse06_ev": 0.13, "unpaired_electrons": 1}, {"uncorrected_energy_over_this_in_hse06_ev": 0.19, "unpaired_electrons": 1}], "unpaired_electrons_tried_in_either_method": [1, 3], "starts": {"HSE06": 4, "r²SCAN": 22}, "largest_force_ev_per_angstrom": 0.025, "relaxed_positions_of_atoms_that_moved_over_0.15_angstrom": {"O1": [8.27, 7.17, 1.73], "O2": [7.72, 8.36, 5.34], "O4": [2.53, 8.11, 9.73], "O5": [7.17, 0.28, 5.85], "O11": [2.49, 9.86, 7.66], "O13": [8.25, 5.14, 10.49], "O14": [4.18, 8.22, 6.96], "O19": [2.85, 0.26, 3.92], "O20": [3.82, 3.21, 7.62], "O24": [3.74, 8.48, 3.97], "O25": [3.32, 6.63, 1.68], "O28": [8.61, 3.28, 1.53], "O29": [2.16, 2.25, 10.76], "O32": [1.43, 6.46, 0.13], "O33": [5.87, 4.42, 8.43], "O34": [6.91, 7.69, 9.49], "O37": [6.26, 9.28, 7.57], "O38": [6.1, 7.48, 3.42], "O39": [5.86, 9.91, 2.2], "O40": [5.1, 2.6, 10.23], "O43": [7.8, 2.35, 9.54], "O45": [4.63, 6.58, 9.12], "O46": [5.37, 0.77, 8.57], "O48": [0.56, 8.37, 7.4], "O50": [1.84, 4.27, 1.91], "O51": [6.79, 4.97, 1.3], "O52": [4.16, 0.74, 0.72], "O54": [2.22, 7.16, 5.82], "O58": [5.26, 7.53, 0.7], "O59": [10.39, 5.81, 1.38], "O61": [9.85, 6.19, 8.54], "O62": [3.85, 5.58, 4.25], "O65": [3.48, 4.68, 10.21], "O66": [4.11, 0.22, 6.38], "Ti75": [3.2, 1.29, 5.27], "Ti76": [3.46, 6.85, -0.15], "Ti77": [0.85, 2.91, 0.75], "Ti83": [3.88, 5.05, 8.16], "Ti84": [3.89, 7.05, 5.22], "Ti88": [3.9, 3.46, 0.53], "Ti98": [7.27, 3.22, 0.29], "Ti99": [10.18, 5.41, 10.17], "Ti100": [4.93, 8.39, 2.35], "Ti102": [5.41, 2.62, 8.21], "Ti103": [2.21, 7.92, 7.79], "Au108": [6.92, 6.54, 0.13]}}, {"charge": "−1", "unpaired_electrons": 0, "carriers": "on or beside the defect", "lowest_of_the_charges_tried_at_fermi_levels": "above 0.98 eV and below 2.62 eV", "formation_energy_in_r2scan_ev": 11.86, "correction_included_in_hse06_ev": -0.11, "bonds_of_the_added_Au": "O at 1.98, O at 1.98, O at 2.01, O at 2.01 Å", "other_minima": [{"uncorrected_energy_over_this_in_hse06_ev": 0.41, "unpaired_electrons": 0}], "unpaired_electrons_tried_in_either_method": [0, 2], "starts": {"HSE06": 2, "r²SCAN": 23}, "largest_force_ev_per_angstrom": 0.041, "relaxed_positions_of_atoms_that_moved_over_0.15_angstrom": {"O1": [7.95, 6.79, 1.41], "O2": [7.63, 8.34, 5.09], "O4": [2.36, 8.28, 9.6], "O6": [9.5, 9.38, 10.39], "O7": [0.83, 2.2, 2.45], "O12": [8.69, 8.39, 7.6], "O13": [8.55, 4.5, 10.67], "O14": [4.16, 8.18, 7.01], "O19": [2.95, 0.18, 4.43], "O20": [3.59, 3.3, 7.52], "O21": [2.55, 6.18, 8.31], "O22": [8.34, 9.56, 2.74], "O24": [3.81, 8.5, 4.09], "O25": [3.42, 6.62, 1.6], "O26": [7.33, 1.28, 3.34], "O28": [8.07, 3.42, 1.87], "O29": [2.65, 2.31, 10.93], "O32": [1.46, 6.59, 0.15], "O34": [6.91, 7.8, 9.46], "O37": [6.24, 9.22, 7.34], "O38": [6.07, 7.48, 3.06], "O39": [5.81, 10.01, 2.28], "O40": [5.16, 2.39, 9.99], "O43": [8.03, 2.18, 9.59], "O44": [7.14, 10.39, -0.17], "O48": [0.5, 8.4, 7.42], "O49": [8.44, 5.79, 3.67], "O51": [6.17, 4.76, 0.53], "O52": [4.35, 0.52, 0.71], "O54": [2.14, 7.13, 5.84], "O55": [1.69, -0.26, 0.47], "O58": [4.53, 8.42, 0.46], "O59": [10.5, 5.9, 1.36], "O60": [0.9, 9.36, 4.92], "O62": [3.81, 5.6, 4.27], "O63": [3.09, 9.61, 1.92], "O65": [3.43, 4.74, 10.14], "O66": [4.11, 0.9, 6.91], "O67": [9.98, 3.86, 3.07], "O69": [11.1, 3.71, 9.94], "Ti76": [3.31, 6.98, -0.27], "Ti77": [1.28, 2.86, 0.72], "Ti78": [0.58, 7.26, 4.69], "Ti84": [3.84, 7.04, 5.29], "Ti86": [7.84, 7.68, 3.33], "Ti87": [5.76, 7.47, 7.88], "Ti88": [4.38, 3.72, 0.48], "Ti89": [9.01, 2.11, 2.99], "Ti91": [1.67, 6.27, 2.03], "Ti92": [7.88, 9.66, 6.27], "Ti94": [3.32, 10.01, 0.08], "Ti95": [9.06, 6.62, 7.15], "Ti96": [10.79, 10.9, 0.59], "Ti97": [1.13, 3.69, 3.55], "Ti98": [7.36, 3.24, 0.15], "Ti99": [10.26, 5.22, 10.19], "Ti100": [4.77, 8.56, 2.33], "Ti103": [2.19, 7.99, 7.74], "Ti105": [2.18, 9.58, 3.47], "Ti106": [8.1, 9.28, 9.31], "Ti107": [8.88, 5.17, 1.83], "Au108": [6.63, 6.59, -0.09]}}, {"charge": "−2", "unpaired_electrons": 1, "carriers": "on or beside the defect", "lowest_of_the_charges_tried_at_fermi_levels": "above 2.62 eV and below 2.89 eV", "formation_energy_in_r2scan_ev": 13.81, "correction_included_in_hse06_ev": -0.18, "bonds_of_the_added_Au": "O at 2.07, O at 2.07, O at 2.18, O at 2.21 Å", "atoms_with_most_spin": [{"atom": "Au108", "spin": 0.54}, {"atom": "O45", "spin": 0.13, "from_the_added_atom_angstrom": 2.2, "bonds": "Ti at 1.89, Ti at 2.06, Ti at 2.10, Au at 2.21 Å"}], "unpaired_electrons_tried_in_either_method": [1], "starts": {"HSE06": 1, "r²SCAN": 20}, "largest_force_ev_per_angstrom": 0.032, "relaxed_positions_of_atoms_that_moved_over_0.15_angstrom": {"O1": [8.06, 6.86, 1.56], "O2": [7.66, 8.36, 5.1], "O3": [10.76, 1.54, -0.21], "O6": [9.5, 9.37, 10.4], "O7": [0.87, 2.21, 2.46], "O12": [8.71, 8.4, 7.59], "O13": [8.57, 4.53, 10.72], "O14": [4.15, 8.2, 6.98], "O19": [2.94, 0.19, 4.41], "O20": [3.58, 3.31, 7.49], "O22": [8.35, 9.58, 2.75], "O24": [3.81, 8.51, 4.08], "O25": [3.46, 6.64, 1.61], "O28": [8.06, 3.46, 1.92], "O29": [2.64, 2.31, 10.91], "O32": [1.5, 6.59, 0.16], "O34": [6.91, 7.84, 9.38], "O37": [6.22, 9.24, 7.28], "O38": [6.08, 7.5, 3.08], "O39": [5.82, 10.02, 2.28], "O43": [8.04, 2.21, 9.59], "O44": [7.14, 10.4, -0.16], "O45": [4.73, 6.59, 9.2], "O48": [0.51, 8.4, 7.41], "O49": [8.45, 5.76, 3.74], "O51": [6.15, 4.65, 0.5], "O52": [4.36, 0.51, 0.69], "O54": [2.15, 7.15, 5.81], "O58": [4.56, 8.44, 0.46], "O59": [10.54, 5.92, 1.37], "O60": [0.91, 9.37, 4.91], "O61": [9.75, 6.09, 8.66], "O62": [3.81, 5.61, 4.24], "O63": [3.1, 9.61, 1.91], "O65": [3.44, 4.75, 10.12], "O66": [4.1, 0.91, 6.9], "O67": [10.0, 3.86, 3.08], "O69": [11.09, 3.72, 9.94], "Ti76": [3.37, 6.99, -0.26], "Ti77": [1.3, 2.87, 0.72], "Ti78": [0.58, 7.26, 4.69], "Ti84": [3.85, 7.05, 5.27], "Ti86": [7.88, 7.66, 3.29], "Ti87": [5.74, 7.48, 7.87], "Ti88": [4.41, 3.74, 0.46], "Ti89": [9.01, 2.12, 2.99], "Ti91": [1.7, 6.28, 2.03], "Ti92": [7.88, 9.65, 6.26], "Ti94": [3.33, 10.0, 0.06], "Ti95": [9.05, 6.63, 7.16], "Ti96": [10.79, 10.89, 0.57], "Ti97": [1.14, 3.69, 3.55], "Ti98": [7.37, 3.23, 0.2], "Ti99": [10.28, 5.24, 10.21], "Ti100": [4.78, 8.55, 2.33], "Ti103": [2.19, 7.97, 7.72], "Ti106": [8.1, 9.27, 9.3], "Ti107": [8.92, 5.21, 1.88], "Au108": [6.66, 6.56, -0.09]}}, {"charge": "−3", "unpaired_electrons": 0, "carriers": "on or beside the defect", "lowest_of_the_charges_tried_at_fermi_levels": "above 2.89 eV", "formation_energy_in_r2scan_ev": 15.91, "correction_included_in_hse06_ev": 0.03, "bonds_of_the_added_Au": "O at 1.98, O at 2.00 Å", "unpaired_electrons_tried_in_either_method": [0, 2], "starts": {"HSE06": 1, "r²SCAN": 16}, "largest_force_ev_per_angstrom": 0.028, "relaxed_positions_of_atoms_that_moved_over_0.15_angstrom": {"O1": [8.03, 7.1, 1.97], "O2": [8.03, 8.08, 5.61], "O13": [8.25, 4.78, 10.82], "O20": [3.45, 3.12, 7.17], "O21": [2.24, 6.03, 8.03], "O22": [8.31, 9.63, 3.13], "O28": [8.14, 3.52, 1.96], "O29": [2.31, 2.21, 11.14], "O30": [8.28, 4.79, 6.45], "O33": [5.47, 4.1, 8.19], "O34": [6.91, 7.74, 9.61], "O37": [6.38, 9.22, 7.55], "O38": [5.99, 7.77, 3.95], "O39": [5.86, 10.44, 2.49], "O40": [4.47, 2.1, 9.67], "O43": [8.09, 2.24, 9.63], "O44": [7.02, 10.5, -0.16], "O45": [4.47, 6.46, 9.05], "O48": [0.67, 8.29, 6.99], "O51": [5.94, 4.24, 0.11], "O55": [1.56, -0.45, 0.39], "O58": [5.57, 8.03, 1.22], "O61": [9.51, 5.99, 8.56], "O62": [3.99, 5.73, 3.9], "O64": [4.6, 5.62, 6.41], "O65": [3.1, 4.48, 9.84], "O71": [6.87, 6.39, 7.31], "O72": [6.57, 1.74, 0.88], "Ti81": [5.26, 11.37, 10.01], "Ti83": [3.72, 4.86, 7.86], "Ti87": [5.73, 7.45, 8.24], "Ti88": [4.13, 3.57, 0.27], "Ti93": [6.38, 4.59, 6.53], "Ti95": [8.82, 6.72, 7.07], "Ti98": [7.52, 3.37, 0.24], "Ti100": [5.01, 8.86, 2.59], "Ti101": [7.29, 0.28, 1.92], "Ti102": [4.99, 2.23, 7.83], "Au108": [5.83, 6.11, 0.79]}}]}